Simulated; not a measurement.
{"formula": "Ni7SnSb2", "space_group": "I4/mmm", "property": "relaxed structure and formation energy", "method": {"name": "r²SCAN", "program": "dft", "known_error": "On compounds other than oxides and halides in our tests, it missed measured formation enthalpies by 0.06 eV per atom and volumes by 1.6% on average. Its competing phases and elements may have used any of our builds. Put on one zero, their energies agreed within 0.13 meV per atom in nine of ten, but about one magnetic run in fifty ended in another state."}, "notes": ["A learned potential took the relaxation's first steps, and DFT finished it. No distortion of lower symmetry was looked for, except any that an order of spins or orbitals brings, so the crystal may be unstable against one.", "The values with spin–orbit coupling rest on a further run, with no atom moved. All the others leave it out.", "The hull is built from a list of measured and predicted phases of these elements, in the same method. Most of those were relaxed by a learned potential and then loosely by DFT, which in a few left the potential's cell as it was.", "In our tests the cohesive energies of 22 transition metals missed by 0.4 eV per atom on average, and a compound carries its elements' errors in proportion.", "The states at the Fermi level are averaged over about 0.1 eV.", "A label such as Ni1 counts that element's sites, in the structure's order.", "The formation energy is relative to ferromagnetic fcc Ni, grey Sn and rhombohedral Sb.", "Our list of phases has no other structure of this formula, so none was compared.", "r²SCAN puts grey tin, the reference for Sn, about 0.1 eV per atom too far below white tin, the metal (against the real difference in Mehl et al., arXiv:2010.07168). So a metal's formation energy can be about 0.1 eV too high for each Sn atom, as our fit to measured intermetallics also finds, with a wide scatter. That changes its energy above the hull only where elemental Sn is a competing phase."], "values": {"formation_energy_eV_per_atom": -0.073, "energy_above_hull_meV_per_atom": 82, "cohesive_energy_eV_per_atom": 4.17, "band_gap_eV": 0.0, "states_at_fermi_level_per_eV_per_atom": 0.31, "unenhanced_sommerfeld_coefficient_mJ_per_K2_per_mol_of_atoms": 0.74, "density_g_per_cm3": 8.92, "volume_Å3_per_atom": 14.4, "magnetic_order": "none", "formation_energy_with_spin_orbit_eV_per_atom": -0.071, "band_gap_with_spin_orbit_eV": 0.0, "states_at_fermi_level_with_spin_orbit_per_eV_per_atom": 0.31, "dimensions_of_bonding": 3, "is_polar": false, "nearest_neighbours_Å": {"Ni–Sb": 2.53, "Ni–Ni": 2.59, "Ni–Sn": 2.59}, "neighbours": {"Ni1": "8 Ni at 2.59 Å and 4 Sn at 2.61 Å [cuboctahedron]", "Ni2": "4 Sb at 2.54 Å and 4 Ni at 2.61 Å", "Ni3": "2 Sb at 2.53 Å, 6 Ni (2 at 2.59 and 4 at 2.61 Å) and 2 Sn at 2.59 Å", "Sn": "12 Ni (8 at 2.59 and 4 at 2.61 Å) [cuboctahedron]", "Sb": "8 Ni (4 at 2.53 and 4 at 2.54 Å) [distorted cube]"}, "shortest_distances_of_other_pairs_Å": {"Sn–Sn": 3.68, "Sb–Sb": 3.68}, "lowest_mixture_of_other_formulas": [{"formula": "NiSb", "space_group": "P6_3/mmc", "share_of_atoms": 0.4, "formation_energy_eV_per_atom": -0.255, "structure_is_from": "the Materials Project"}, {"formula": "Ni", "share_of_atoms": 0.35}, {"formula": "Ni3Sn2", "space_group": "Pnma", "share_of_atoms": 0.25, "formation_energy_eV_per_atom": -0.215, "structure_is_from": "the Materials Project"}], "energy_above_that_mixture_meV_per_atom": 82}, "structure": {"cell": {"a": 3.685, "c": 21.209}, "sites": [["Ni", "2a", 0, 0, 0], ["Ni", "4d", 0, 0.5, 0.25], ["Ni", "8g", 0, 0.5, 0.086], ["Sn", "2b", 0, 0, 0.5], ["Sb", "4e", 0, 0, 0.1677]], "relaxed_in": "r²SCAN", "before_relaxation": {"source": "a calculated one from the Alexandria database", "space_group": "I4/mmm", "cell": {"a": 3.715, "c": 21.516}, "sites": [["Ni", "2a", 0, 0, 0], ["Ni", "4d", 0, 0.5, 0.25], ["Ni", "8g", 0, 0.5, 0.0863], ["Sn", "2b", 0, 0, 0.5], ["Sb", "4e", 0, 0, 0.1678]]}}, "notes_on_the_results": {"notes": ["No lower state came from starting with parallel spins."]}, "run_times": {"relaxation_and_ground_state": ["The learned potential PET-OMat, first guess at the structure, which DFT may not use (10 atoms): 7 s on 4 vCPUs (AMD EPYC).", "r²SCAN single point, 5 runs (10 atoms): from 9 s (72 k-points, spin-polarised) to 34 s (675 k-points) on 4 vCPUs, summing to 2.1 min.", "r²SCAN relaxation (10 atoms, 256 k-points, 6 steps): 37 s on 4 vCPUs (Intel Xeon).", "r²SCAN single point with band energies (10 atoms, 324 k-points, bands at 157 k-points): 7 s on 16 vCPUs (AMD EPYC).", "r²SCAN single point with density of states (10 atoms, 144 k-points, 1,152-point k-mesh for the density of states): 32 s on 4 vCPUs (Intel Xeon).", "r²SCAN+SOC single point with density of states (10 atoms, 144 k-points, 1,152-point k-mesh for the density of states): 24 s on 16 vCPUs (Intel Xeon).", "Together these used 22 vCPU-minutes."]}}